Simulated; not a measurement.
{"formula": "LaCuAl2Si", "space_group": "I4mm", "property": "electric field gradients and quadrupole couplings", "method": {"name": "r²SCAN", "program": "dft", "known_error": "In our tests on 74 crystals, 83 quadrupole couplings of various elements lay typically 10% from the measured ones, and within 25% four times in five, though small ones can be far off."}, "notes": ["The gradients are for atoms at rest. Vzz is the tensor's principal value of largest size. A coupling is the size of eQVzz/h, for the isotope's tabulated quadrupole moment Q (Stone, IAEA, INDC(NDS)-0833, 2021)."], "caution": "Some of these results are doubtful; see the notes after them.", "structure": {"cell": {"a": 4.21, "c": 10.526}, "sites": [["La", "2a", 0, 0, 0], ["Cu", "2a", 0, 0, 0.3698], ["Al", "4b", 0, 0.5, 0.2482], ["Si", "2a", 0, 0, 0.5946]], "relaxed_in": "r²SCAN", "starting_structure": "a guess, made by putting other elements into another crystal's structure, and relaxing or resizing it with learned potentials"}, "values": {"sites": {"La": {"Vzz_1e21_V_per_m2": 6.56, "asymmetry": 0.0, "isotope": "139La", "quadrupole_coupling_size_MHz": 32.7, "highest_NQR_line_MHz": 7.0}, "Cu": {"Vzz_1e21_V_per_m2": 0.72, "asymmetry": 0.0, "Vzz_axis": "along c (towards a neighbouring Si)", "isotope": "63Cu", "quadrupole_coupling_size_MHz": 3.83, "highest_NQR_line_MHz": 1.91}, "Al": {"Vzz_1e21_V_per_m2": 2.18, "asymmetry": 0.26, "isotope": "27Al", "quadrupole_coupling_size_MHz": 7.71, "highest_NQR_line_MHz": 2.28}, "Si": {"Vzz_1e21_V_per_m2": -0.18, "asymmetry": 0.0}}}, "ground_state": {"method": "r²SCAN", "program": "dft", "energy_above_hull_meV_per_atom": 1, "magnetic_order": "none"}, "notes_on_the_results": {"notes": ["By Löwdin's projections, Cu's d orbitals hold 9.68 electrons, and dxy + dx²−y² − (dxz + dyz)/2 − dz² is +0.02, with z along the axis of Vzz. These counts move charge from anions to cations, so they compare only between sites with like neighbours, and to about 0.03 electron. A positive imbalance makes Vzz more positive, but uneven p orbitals, which aren't counted, often outweigh it.", "At La, Al and Si, a coarser mesh of k-points may change the gradient by up to a quarter, or by 0.04 × 10²¹ V/m² where it is small."]}, "run_times": {"this_property": ["r²SCAN single point with electric field gradients, 2 runs (5 atoms): 20 s (1,944 k-points) and 33 s (4,608 k-points) on 4 vCPUs (AMD EPYC).", "r²SCAN single point (5 atoms, 972 k-points): 18 s on 4 vCPUs (AMD EPYC).", "Together these used 4.7 vCPU-minutes."]}}